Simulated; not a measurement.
{"material": "amorphous SiO₂/largely crystalline HfO₂ with an oxide layer of 75% Ge and 25% Zr", "family": "dipole layers between amorphous silica and largely crystalline hafnia", "design": {"dopant": "Zr", "codopant": "Ge", "share": 75}, "added_cations_1e14_per_cm2": {"Ge": 5.44, "Zr": 1.81}, "method": "Learned potentials made this structure. NEP89 quenched the two films, and PET-MAD relaxed them, and then, with every mass set to 25 u, melted the middle of the stack at 5000 K, held it at 3200 K for 4.5 ps, cooled it to 1400 K in 9 ps and then to 100 K, and relaxed it. r²SCAN at 500 eV (PAW, Γ point, dipole correction) then relaxed it for up to 12 steps, towards 0.12 eV/Å. Atoms tagged 0 stayed where the potentials put them, and those tagged 2 moved as one body. The undoped stacks' and crystalline oxides' values were calculated beforehand in the DFT code, with the same PAW files. A threshold shift is the vacuum step of a blank, which is the same stack with a layer of HfO₂, less this stack's.", "check_against_measurements": "This method missed its check: for six elements, differences between mean shifts were 0.32 V off, where 0.25 was allowed and predicting no change gives 0.44. That supports a large change's direction, and not its size. The other quantities are unchecked. No measured shift was compared for Ge. No measured shift was compared for Zr.", "limits": "There is no silicon channel, gate metal or fixed charge, and the layer was put at the interface by hand. The potentials have no explicit long-range electrostatics. PET-MAD's energies favour large dipoles more than r²SCAN's do, so it probably exaggerates differences between layers. The slab's free faces can set its gap. The melt's height is fixed by an assumed volume for each oxide, which the added thickness mostly repeats.", "note": "This is one small glass. Its step scatters from glass to glass by 0.6 to 1.2 V, depending on the layer, so only the mean of many is a prediction. A state's shares are as the DFT code divides it among the atoms, and another division would give other shares.", "zero_of_the_shifts": "The blank only adds HfO₂ to HfO₂, which should shift nothing, yet its vacuum step lies 0.26 ± 0.05 V from that of the stack with no layer, for an unknown cause. So the zero of these shifts is unsure by about that much, and those from the blank were mostly more negative than the measured ones. This layer's mean shift is negative from the blank and positive from the stack with no layer, so the calculation doesn't show which way it moves a threshold.", "threshold_shift_of_all_cells_V": {"mean": -0.076, "standard_error": 0.07, "cells": 124, "mean_from_the_stack_with_no_layer": 0.179}, "r2SCAN": {"vacuum_step_hafnia_less_silica_eV": -1.077, "slab_gap_eV": 3.854, "highest_filled_state_shares": {"O": 0.94, "Si": 0.0, "Hf": 0.06, "Ge": 0.0, "Zr": 0.0}, "lowest_empty_state_shares": {"O": 0.59, "Si": 0.05, "Hf": 0.04, "Ge": 0.31, "Zr": 0.02}, "threshold_shift_V": 0.53, "largest_force_left_eV_per_angstrom": 0.084, "dopants": {"Ge": {"effective_coordination_number": 3.96, "oxygen_bond_angstrom": 1.753, "share_of_its_oxygens_on_Si": 0.32, "share_of_its_oxygens_on_Hf": 0.55}, "Zr": {"effective_coordination_number": 4.09, "oxygen_bond_angstrom": 2.006, "share_of_its_oxygens_on_Si": 0.0, "share_of_its_oxygens_on_Hf": 0.89}}, "Si_O_Si_bridges": 44, "oxygens_on_one_Si": 8, "O_O_bonds": 0}, "structure_from_the_learned_potentials": {"cell_angstrom": [10.5, 10.5, 29.0], "elements": "O O Si Si O O O O O Si O O O Si Si Si O O Si O Si O O Si O Si O Si O O O O O O O Si Si O Si O Si Si Si O O O Si Si O Si O O O O Si O O Si O O O O O O Si O O O O O Si O Hf O O O O Hf Hf Hf O O O O O Hf O Hf O Hf O O O O Hf Hf O O Hf O O O Hf Hf Hf O O O O Hf O O Hf O O Hf Hf O O O O O O O O Hf O Hf O O O O Hf O O O Hf Hf O Hf O O Hf O Ge O O O O O O O O O O Ge O Ge O O Ge Zr Zr O O Ge O Ge", "tags": "010111000101001111101011001110110110000000100001010000011011101101010011221212221111212121112222121211121222112221121122122111121112122122211212111111111111111111111111", "positions_angstrom": [[4.548, 9.423, 6.173], [9.836, 3.483, 9.246], [1.286, 8.733, 8.782], [0.638, 2.579, 9.633], [4.03, 2.302, 15.43], [4.119, 0.185, 10.242], [8.358, 1.677, 8.343], [8.595, 7.397, 7.636], [8.01, 4.345, 7.448], [4.375, 6.52, 10.154], [7.079, 8.586, 5.683], [0.494, 1.548, 10.869], [4.397, 6.359, 8.56], [4.321, 5.8, 7.063], [5.098, 9.558, 10.909], [4.372, 1.043, 14.537], [9.099, 6.072, 10.079], [8.018, 5.336, 12.245], [9.501, 5.89, 11.649], [0.946, 1.65, 8.325], [9.369, 7.306, 9.064], [2.76, 8.645, 8.094], [6.056, 1.598, 9.57], [4.266, 3.137, 12.285], [8.089, 6.135, 5.457], [7.242, 4.876, 6.104], [6.685, 9.858, 10.588], [4.446, 1.682, 9.62], [5.074, 9.46, 12.561], [6.336, 0.711, 5.201], [4.562, 8.108, 10.438], [2.963, 5.934, 10.76], [6.229, 2.314, 7.24], [5.73, 6.562, 13.211], [2.864, 3.989, 12.47], [0.662, 1.818, 6.714], [0.393, 9.435, 6.107], [3.767, 2.085, 8.175], [6.037, 2.273, 5.643], [2.039, 2.406, 6.138], [8.977, 3.139, 7.912], [6.831, 1.205, 8.241], [0.461, 10.485, 11.298], [0.237, 0.528, 5.808], [6.647, 10.227, 7.62], [4.456, 2.57, 5.502], [3.451, 2.866, 6.758], [8.117, 9.278, 11.132], [1.895, 8.942, 5.666], [1.981, 4.702, 11.265], [9.952, 2.892, 6.629], [6.951, 3.549, 5.131], [3.434, 4.455, 7.04], [9.718, 8.455, 5.514], [8.378, 7.651, 6.049], [4.192, 2.829, 10.7], [1.768, 3.67, 10.022], [3.227, 8.516, 6.52], [8.755, 8.566, 9.854], [0.784, 0.763, 15.855], [9.362, 10.21, 11.629], [3.613, 6.975, 6.193], [4.438, 1.704, 13.031], [5.724, 5.787, 10.737], [6.135, 9.835, 6.123], [0.438, 5.069, 11.748], [0.512, 7.299, 8.959], [7.602, 8.345, 12.386], [0.296, 9.447, 7.72], [5.799, 5.492, 6.497], [6.366, 5.399, 12.182], [1.155, 9.552, 10.156], [1.397, 0.152, 22.339], [5.232, 8.907, 21.86], [9.129, 9.98, 19.769], [0.028, 0.156, 23.812], [1.357, 6.998, 20.204], [9.234, 1.902, 23.439], [1.396, 7.152, 22.338], [9.234, 8.901, 23.442], [3.588, 5.123, 18.17], [2.477, 8.893, 18.915], [0.289, 1.809, 18.425], [3.229, 7.498, 16.486], [5.277, 7.155, 23.818], [9.628, 10.093, 16.149], [8.088, 0.152, 23.867], [4.916, 5.11, 19.746], [2.509, 1.902, 22.055], [10.468, 5.424, 19.704], [3.94, 3.238, 19.833], [9.277, 4.376, 18.457], [0.029, 7.155, 23.812], [8.088, 3.653, 23.866], [3.981, 8.901, 23.443], [6.645, 7.153, 22.344], [7.947, 4.512, 16.191], [10.481, 5.408, 21.855], [2.367, 2.032, 19.493], [7.757, 1.903, 22.056], [3.894, 0.675, 19.522], [7.914, 1.956, 19.251], [9.898, 5.312, 16.596], [1.396, 3.653, 22.338], [4.755, 9.129, 19.659], [8.088, 7.152, 23.869], [5.277, 0.154, 23.816], [7.757, 5.404, 22.055], [8.716, 8.96, 14.697], [5.628, 1.911, 19.663], [7.759, 8.902, 22.056], [5.277, 3.654, 23.818], [3.981, 5.402, 23.444], [5.427, 5.456, 15.935], [6.375, 5.334, 18.463], [3.982, 1.901, 23.445], [8.072, 8.382, 18.761], [8.117, 6.956, 17.143], [10.482, 8.907, 21.855], [5.231, 5.407, 21.861], [9.438, 7.235, 19.646], [0.028, 3.654, 23.81], [2.836, 3.653, 23.866], [5.819, 2.66, 17.656], [5.177, 9.258, 17.706], [9.633, 1.335, 19.971], [6.362, 3.691, 20.356], [6.646, 0.152, 22.344], [6.268, 0.063, 20.229], [1.149, 0.325, 20.261], [10.24, 9.018, 17.712], [2.836, 0.152, 23.867], [2.661, 6.963, 18.294], [10.481, 1.907, 21.853], [2.51, 8.903, 22.052], [1.159, 3.671, 20.229], [9.233, 5.402, 23.44], [6.645, 3.653, 22.344], [5.23, 1.908, 21.86], [4.059, 3.818, 16.636], [0.694, 8.853, 14.768], [2.836, 7.152, 23.865], [0.543, 8.876, 19.596], [2.509, 5.403, 22.054], [6.147, 8.303, 13.34], [3.02, 4.903, 15.351], [3.276, 10.36, 14.654], [7.666, 9.642, 17.05], [0.826, 5.994, 17.895], [1.407, 10.262, 12.58], [5.596, 4.04, 12.651], [9.919, 7.305, 12.395], [0.234, 3.628, 16.069], [10.017, 6.325, 14.936], [8.74, 1.433, 16.451], [0.889, 2.2, 16.766], [6.578, 7.886, 19.887], [6.091, 9.608, 16.279], [5.788, 0.422, 15.149], [5.837, 8.248, 15.084], [6.867, 5.766, 16.879], [3.873, 6.59, 14.938], [7.873, 2.834, 17.451], [2.479, 2.61, 17.519], [2.929, 7.787, 13.568], [9.879, 7.811, 14.09], [4.168, 7.077, 19.708], [2.148, 9.315, 13.856]]}, "structure_after_r2SCAN": {"cell_angstrom": [10.5, 10.5, 29.0], "elements": "O O Si Si O O O O O Si O O O Si Si Si O O Si O Si O O Si O Si O Si O O O O O O O Si Si O Si O Si Si Si O O O Si Si O Si O O O O Si O O Si O O O O O O Si O O O O O Si O Hf O O O O Hf Hf Hf O O O O O Hf O Hf O Hf O O O O Hf Hf O O Hf O O O Hf Hf Hf O O O O Hf O O Hf O O Hf Hf O O O O O O O O Hf O Hf O O O O Hf O O O Hf Hf O Hf O O Hf O Ge O O O O O O O O O O Ge O Ge O O Ge Zr Zr O O Ge O Ge", "tags": "010111000101001111101011001110110110000000100001010000011011101101010011221212221111212121112222121211121222112221121122122111121112122122211212111111111111111111111111", "positions_angstrom": [[4.548, 9.423, 6.173], [9.83, 3.51, 9.228], [1.286, 8.733, 8.782], [0.616, 2.594, 9.621], [3.658, 2.445, 15.355], [4.083, 0.236, 10.242], [8.358, 1.677, 8.343], [8.595, 7.397, 7.636], [8.01, 4.345, 7.448], [4.324, 6.553, 10.15], [7.079, 8.586, 5.683], [0.396, 1.569, 10.834], [4.397, 6.359, 8.56], [4.321, 5.8, 7.063], [5.027, 9.578, 10.9], [4.094, 1.168, 14.527], [9.068, 6.072, 10.071], [7.961, 5.377, 12.246], [9.443, 5.931, 11.653], [0.946, 1.65, 8.325], [9.361, 7.304, 9.066], [2.76, 8.645, 8.094], [6.058, 1.617, 9.566], [4.214, 3.2, 12.264], [8.089, 6.135, 5.457], [7.242, 4.876, 6.104], [6.607, 9.836, 10.529], [4.448, 1.718, 9.622], [5.009, 9.503, 12.547], [6.336, 0.711, 5.201], [4.455, 8.144, 10.423], [2.902, 5.973, 10.724], [6.229, 2.314, 7.24], [5.672, 6.603, 13.248], [2.82, 4.051, 12.444], [0.662, 1.818, 6.714], [0.393, 9.435, 6.107], [3.767, 2.085, 8.175], [6.037, 2.273, 5.643], [2.039, 2.406, 6.138], [8.977, 3.139, 7.912], [6.831, 1.205, 8.241], [0.353, 10.507, 11.252], [0.237, 0.528, 5.808], [6.647, 10.227, 7.62], [4.456, 2.57, 5.502], [3.451, 2.866, 6.758], [8.031, 9.27, 11.09], [1.895, 8.942, 5.666], [1.924, 4.749, 11.25], [9.952, 2.892, 6.629], [6.951, 3.549, 5.131], [3.434, 4.455, 7.04], [9.718, 8.455, 5.514], [8.378, 7.651, 6.049], [4.202, 2.891, 10.676], [1.737, 3.683, 10.03], [3.227, 8.516, 6.52], [8.713, 8.556, 9.835], [0.388, 0.906, 15.813], [9.256, 10.229, 11.576], [3.613, 6.975, 6.193], [4.299, 1.77, 13.017], [5.668, 5.85, 10.765], [6.135, 9.835, 6.123], [0.389, 5.118, 11.747], [0.512, 7.299, 8.959], [7.494, 8.331, 12.332], [0.296, 9.447, 7.72], [5.799, 5.492, 6.497], [6.308, 5.452, 12.208], [1.11, 9.567, 10.148], [0.916, 0.333, 22.298], [4.751, 9.087, 21.818], [8.694, 10.152, 19.698], [-0.452, 0.337, 23.77], [0.923, 7.167, 20.16], [8.753, 2.082, 23.398], [0.915, 7.333, 22.296], [8.753, 9.081, 23.4], [3.174, 5.286, 18.107], [2.05, 9.054, 18.85], [-0.14, 1.984, 18.379], [2.887, 7.645, 16.415], [4.796, 7.336, 23.776], [9.25, 10.248, 16.115], [7.608, 0.332, 23.826], [4.475, 5.288, 19.695], [2.028, 2.083, 22.014], [10.034, 5.598, 19.663], [3.486, 3.417, 19.789], [8.851, 4.543, 18.416], [-0.451, 7.336, 23.771], [7.608, 3.833, 23.825], [3.5, 9.081, 23.402], [6.165, 7.333, 22.303], [7.541, 4.654, 16.148], [10.001, 5.589, 21.813], [1.928, 2.204, 19.45], [7.276, 2.083, 22.014], [3.446, 0.847, 19.454], [7.466, 2.12, 19.202], [9.49, 5.458, 16.554], [0.916, 3.833, 22.297], [4.304, 9.301, 19.615], [7.607, 7.332, 23.827], [4.796, 0.335, 23.775], [7.277, 5.584, 22.013], [8.466, 9.103, 14.599], [5.175, 2.091, 19.621], [7.279, 9.082, 22.014], [4.797, 3.835, 23.777], [3.5, 5.582, 23.403], [5.057, 5.56, 15.917], [5.965, 5.548, 18.453], [3.501, 2.082, 23.403], [7.636, 8.539, 18.743], [7.728, 7.106, 17.106], [10.001, 9.087, 21.814], [4.75, 5.588, 21.819], [9.007, 7.41, 19.61], [-0.452, 3.834, 23.769], [2.355, 3.834, 23.825], [5.376, 2.854, 17.621], [4.796, 9.407, 17.667], [9.184, 1.505, 19.917], [5.913, 3.867, 20.308], [6.165, 0.332, 22.303], [5.814, 0.243, 20.188], [0.697, 0.499, 20.218], [9.858, 9.177, 17.666], [2.356, 0.332, 23.825], [2.244, 7.124, 18.209], [10.001, 2.088, 21.812], [2.029, 9.083, 22.01], [0.7, 3.844, 20.188], [8.752, 5.583, 23.399], [6.164, 3.833, 22.303], [4.749, 2.088, 21.819], [3.637, 3.955, 16.58], [0.478, 8.922, 14.733], [2.355, 7.333, 23.824], [0.125, 9.049, 19.55], [2.028, 5.583, 22.012], [6.062, 8.346, 13.347], [2.658, 5.054, 15.265], [3.036, 10.454, 14.648], [7.309, 9.774, 17.007], [0.409, 6.151, 17.849], [1.249, 10.353, 12.568], [5.548, 4.079, 12.656], [9.842, 7.369, 12.361], [-0.176, 3.782, 16.02], [9.637, 6.464, 14.899], [8.35, 1.585, 16.438], [0.464, 2.351, 16.719], [6.136, 8.059, 19.862], [5.732, 9.732, 16.253], [5.497, 0.592, 15.183], [5.579, 8.365, 15.062], [6.482, 5.91, 16.864], [3.585, 6.713, 14.904], [7.441, 2.981, 17.401], [2.054, 2.776, 17.46], [2.74, 7.896, 13.473], [9.655, 7.942, 14.033], [3.729, 7.251, 19.64], [1.938, 9.389, 13.839]]}, "run_times": ["melt and quench of 2 cells with the learned potential PET-MAD, 64 runs (168 atoms): 2,061 to 5,232 s each on 4 vCPUs (AMD EPYC, Intel Xeon).", "r²SCAN relaxation, 128 runs (168 atoms): 105 to 713 s each on 16 vCPUs (AMD EPYC, Intel Xeon).", "HSE06 single point, 3 runs (168 atoms): 410 to 518 s each on 16 vCPUs (AMD EPYC)."]}